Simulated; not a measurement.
{"formula": "TiO2", "space_group": "Pbcn", "property": "point defect", "of": {"defect": "Ta on Ti's site"}, "method": {"name": "HSE06 supercell at one k-point, with the atoms held where r²SCAN left them after a search in PBEsol, and corrected for its size", "program": "VASP 6.6.1, with our DFT code for the band gap and the permittivities, and pydefect 0.10.1 for the correction", "known_error": "Twenty donors' levels were 0.13 eV from measured ones on average, but the eight deeper than 0.1 eV were 0.3 off and the worst 1.2."}, "notes": ["Charges from +1 to −1 were calculated, in a supercell of 96 atoms whose images lie 10.6 Å apart. There, at one mean-value k-point, away from Γ, VASP relaxed ten defect structures with PBEsol, and then, with r²SCAN, the best at each charge that the defect held. A relaxation stops, often at its first step in the second functional, once it is predicted to gain under 4 meV more in the first or 8 meV in the second, and that gain is counted. One that runs out of steps may have up to 50 meV left. The size correction (after Kumagai and Oba) uses a static permittivity of 31 to 88 by axis.", "Only the nearest neighbours are listed, so longer bonds may be left out.", "In such a compound of Ti, HSE06's gap may be too wide as well as too narrow, and the levels' depths err with it.", "Spin–orbit coupling is left out, though it is strong in the 5d shell of Ta, so any level or spin that involves that shell is less sure.", "The remaining notes are on the crystal's structure and ground state.", "A real form can lie above another if it is made at high pressure or temperature. DFT can also misrank two forms, as r²SCAN puts rutile above anatase, and hcp Co above bcc.", "In a wide-gap oxide of Ti, V, Nb, Ta, Mo or W, the gap in r²SCAN is typically 0 to 15% below the measured edge of absorption, by our tests."], "caution": "Some of these results are doubtful; see the notes after them.", "structure": {"cell": {"a": 4.545, "b": 5.513, "c": 4.894}, "sites": [["Ti", "4c", 0, 0.1757, 0.25], ["O", "8d", 0.2289, 0.1182, 0.5808]], "relaxed_in": "r²SCAN", "starting_structure": "a measured one from the Crystallography Open Database"}, "values": {"host_band_gap_eV": 4.19, "stable_charges": null, "transition_levels": [{"charges": "+1/0", "above_valence_band_eV": null, "below_conduction_band_eV": null}]}, "ground_state": {"method": "r²SCAN", "program": "our DFT code", "energy_above_hull_meV_per_atom": 8, "magnetic_order": "none"}, "notes_on_the_results": {"notes": ["VASP then ran HSE06 on two of the defect's structures and on the perfect cell, with the atoms held. Those are the states that were stable in r²SCAN or might become so, with any other spin that lay lowest in PBEsol but that neither of the two could hold, and the hybrid hasn't tested any other charge. The valence-band top is the perfect cell's highest level, moved by r²SCAN's step from its k-point to the true top, and the gap of 4.2 eV is HSE06's by our DFT code.", "The study in r²SCAN has these doubts. An electron traps itself beside it by 0.34 eV, and in the perfect crystal by 0.24 eV, so the defect hardly binds it, and the energy and levels at a charge of 0 aren't counted. The hybrid ran only on its structures, so a level beside a charge of 0 isn't settled here either.", "As the Fermi level rises through the gap, the defect's charge seems to go from +1 to 0. (+1/0) isn't settled, and came out 3.75 eV above the valence-band top and 0.44 eV below the conduction-band bottom. No negative state was found to be stable in the gap (but no starting structure put a second electron into the first one's distortion).", "Counting from the valence-band top, the study from r²SCAN's energies, in the same gap, has (+1/0) at 3.85 eV. That study's energy at a charge of 0 isn't plain r²SCAN's, whose self-interaction tends to spread a carrier. The trapped electron's energy is taken from its orbital, as calculated in the same structure without that carrier. Not all of that study's levels are settled.", "At a charge of +1, it has 6 O at 1.92 to 2.07 Å, where Ti had 6 O at 1.87 to 2.10 Å. At a charge of 0, with one unpaired electron and 55% of the atoms' spin on one Ti, it has 6 O at 1.91 to 2.09 Å, where Ti had 6 O at 1.87 to 2.10 Å.", "With self-interaction taken out, the study in r²SCAN traps an electron 0.34 eV from the conduction-band bottom, at a charge of 0. Methods can differ by half an eV or more on such a carrier, even on one structure.", "Where Ta has a partly filled d or f shell, its levels are less sure, since its structures and spins come from semilocal functionals, and a hybrid too can misplace such a shell. At a charge of −1 the extra electrons spread widely from each of the search's usual starting structures that settled in PBEsol, whose conduction band lies too low. So four distorted starting structures were relaxed again at a k-point where that band lies 0.11 eV higher. None gave a settled structure with those electrons localised in the gap. A DX centre isn't ruled out.", "The remaining notes are on the crystal's structure and ground state.", "The crystal lies 8 meV per atom above another structure of this formula, a measured one (COD 7206075) in space group I4_1/amd."]}, "run_times": {"this_property": ["Our DFT code, r²SCAN single point (12 atoms, 72 k-points): 7 s on 4 vCPUs (AMD EPYC).", "Our DFT code, HSE06 single point with band energies (12 atoms, 54 k-points, bands at 4 k-points): 35 s on 16 vCPUs (AMD EPYC).", "Our DFT code, r²SCAN single point with band energies (12 atoms, 192 k-points, bands at 4 k-points): 8 s on 4 vCPUs (AMD EPYC).", "Our DFT code, r²SCAN DFPT Γ-point phonons, permittivity and Born charges with their ground state (12 atoms, 72 k-points, further k-points of its own for the field's response): 19 s on 16 vCPUs (AMD EPYC).", "pydefect, finite-size charge corrections, 18 runs: 2 to 4 s each on 4 vCPUs (AMD EPYC), summing to 44 s.", "Its runs, timed or not, include those on the perfect crystal, and the semilocal search for the defect's structures."]}}